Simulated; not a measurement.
{"material": "amorphous Al₂Sr₂O₅ on SiGe", "family": "amorphous insulators on silicon, germanium and other cubic channels", "design": {"channel": "SiGe", "host": "Sr", "guest": "Al", "share": 0.5, "nitrogen": 0}, "what": "one cell of amorphous Al₂Sr₂O₅", "formula": "Al24Sr24O60", "method": "Quenched from the melt with the learned potential PET-MAD, which also gave the vibrations, and relaxed with its cell in r²SCAN (our DFT code). The gap with vibrations is from one snapshot, so its difference from the gap at rest is noisy. A gap is at Γ. It passes over one filled level for every 20 anions, and up to as many empty ones that are spread over fewer than ten atoms. Our DFT code is version 0.2.0, and VASP is version 6.6.1, in our patched build r10. PET-MAD gives forces in two ways, as the gradient of its energy and by a quicker direct prediction, which needn't agree with it. This cell was quenched with the gradient, and the glasses in the method's own check against measurements with the direct forces. The optical permittivity is from r²SCAN in VASP.", "check_against_measurements": {"summary": "This method failed its check, against internal photoemission from one group on 12 channels and photoemission from seven groups on silicon. Between channels, a change in the insulator's conduction edge over the channel's valence edge was 0.68 eV off (root mean square), where 0.5 was allowed and predicting no change gives 0.70. A change of insulator was 0.69 eV off for electrons, against 0.64, and 0.87 for holes, against 0.92. Without silica, both were about twice as far off as predicting no change. Against internal photoemission, the conduction edges of insulators other than silica lay 0.5 eV too low on silicon, on average, and 0.5 eV too high on germanium. Barriers for holes were 0.7 eV too high on average, and Al₂O₃'s and HfO₂'s on silicon 0.9 to 2.3 eV too high. Nine of the alloy channels weren't compared, SiGe among them. The channel's gap, which the barrier for electrons subtracts, is unchecked, as are the density, the permittivity and the bonds.", "properties": {}}, "caveats": ["By our own rule, a cell is partly crystallised if its cations' strongest Bragg peak is over half a perfect crystal's. Glassy ones have 0.15 to 0.4 of it, and some lie between.", "The hybrid's gaps of these glasses can miss those of real films by about 2 eV either way. Silica's is 9.9 eV against a measured 8.9 (Afanas'ev and Stesmans, 2000)."], "quench_ps": 13.8, "partly_crystallised": false, "density_g_cm3": 3.752, "optical_permittivity_zz": 2.872, "gap_ev": {"r2scan": 3.788, "hse06": 4.789, "dielectric_dependent_pbe0": 6.428, "dielectric_dependent_pbe0_with_vibrations": 6.276}, "cations": {"Al": {"anions_around": 4.0, "median_bond_angstrom": 1.77}, "Sr": {"anions_around": 5.833, "median_bond_angstrom": 2.533}}, "largest_force_left_ev_angstrom": 0.038, "structure_from_learned_potential": {"lattice_angstrom": [[11.85, 0.0, 0.0], [0.0, 11.85, 0.0], [0.0, 0.0, 11.85]], "sites_fractional": [["Sr", 0.8691, 0.935, 0.7903], ["O", 0.9896, 0.8207, 0.2678], ["O", 0.3795, 0.9101, 0.7882], ["Sr", 0.1565, 0.6991, 0.2146], ["Al", 0.385, 0.649, 0.2788], ["Sr", 0.0689, 0.155, 0.0209], ["O", 0.7979, 0.7299, 0.8398], ["Al", 0.312, 0.654, 0.0013], ["Al", 0.5936, 0.2582, 0.109], ["O", 0.8755, 0.252, 0.9977], ["Al", 0.1225, 0.2831, 0.3594], ["O", 0.5754, 0.6932, 0.7211], ["Sr", 0.0421, 0.7766, 0.5938], ["Al", 0.0282, 0.9116, 0.1519], ["Al", 0.3423, 0.8638, 0.4682], ["Al", 0.3957, 0.2118, 0.0188], ["Sr", 0.581, 0.196, 0.8314], ["Sr", 0.2057, 0.0064, 0.76], ["Al", 0.1049, 0.5102, 0.6946], ["O", 0.6204, 0.3965, 0.8103], ["O", 0.2796, 0.5503, 0.3021], ["O", 0.7902, 0.5067, 0.7724], ["O", 0.4502, 0.3092, 0.1319], ["Sr", 0.6386, 0.9781, 0.0602], ["O", 0.0303, 0.4055, 0.6258], ["O", 0.1738, 0.705, 0.9817], ["Al", 0.2417, 0.3057, 0.8242], ["O", 0.7939, 0.2562, 0.7499], ["O", 0.2975, 0.1213, 0.0847], ["O", 0.3947, 0.7046, 0.8907], ["O", 0.6685, 0.3724, 0.0449], ["O", 0.7644, 0.0764, 0.4036], ["O", 0.3803, 0.2738, 0.8845], ["O", 0.3352, 0.0089, 0.4334], ["Sr", 0.8502, 0.6865, 0.0458], ["O", 0.9886, 0.8391, 0.0264], ["Sr", 0.2511, 0.482, 0.4824], ["O", 0.7442, 0.0706, 0.895], ["O", 0.7826, 0.8384, 0.4279], ["Al", 0.7118, 0.4781, 0.906], ["O", 0.5343, 0.1514, 0.0215], ["Sr", 0.3929, 0.1225, 0.2793], ["O", 0.0107, 0.5908, 0.7822], ["Sr", 0.0188, 0.2095, 0.6429], ["Al", 0.273, 0.9706, 0.068], ["Sr", 0.4364, 0.5005, 0.8056], ["O", 0.5216, 0.5945, 0.2872], ["Sr", 0.5736, 0.4604, 0.4355], ["O", 0.8596, 0.6718, 0.6129], ["Al", 0.4371, 0.8479, 0.9089], ["O", 0.4055, 0.9142, 0.0363], ["O", 0.0865, 0.2885, 0.2098], ["Al", 0.8463, 0.1763, 0.8709], ["O", 0.6315, 0.5987, 0.941], ["O", 0.8403, 0.4899, 0.9877], ["Sr", 0.2963, 0.7351, 0.7011], ["O", 0.8697, 0.3856, 0.2081], ["O", 0.268, 0.2831, 0.3842], ["O", 0.747, 0.9805, 0.6231], ["O", 0.0637, 0.5293, 0.1465], ["O", 0.0756, 0.8407, 0.7861], ["O", 0.9796, 0.0439, 0.1745], ["Al", 0.8211, 0.3679, 0.0695], ["O", 0.1599, 0.3121, 0.9463], ["O", 0.5506, 0.2021, 0.4049], ["O", 0.1608, 0.6111, 0.6031], ["Sr", 0.5567, 0.9291, 0.6854], ["O", 0.7547, 0.7825, 0.1954], ["Al", 0.7795, 0.7013, 0.4946], ["Al", 0.5266, 0.6725, 0.5842], ["Al", 0.8705, 0.6275, 0.7547], ["Sr", 0.5836, 0.8047, 0.3235], ["O", 0.1776, 0.9588, 0.9548], ["O", 0.0436, 0.1818, 0.4285], ["Al", 0.6451, 0.7158, 0.8479], ["Sr", 0.6839, 0.1768, 0.5678], ["O", 0.9726, 0.1121, 0.824], ["Al", 0.0116, 0.422, 0.2288], ["O", 0.7221, 0.3887, 0.563], ["Al", 0.7346, 0.3871, 0.7086], ["O", 0.059, 0.4226, 0.372], ["O", 0.3644, 0.6826, 0.1353], ["O", 0.8605, 0.646, 0.3811], ["Al", 0.8213, 0.968, 0.4972], ["Sr", 0.9059, 0.475, 0.4909], ["O", 0.6412, 0.6571, 0.492], ["Al", 0.6394, 0.1131, 0.3236], ["O", 0.9643, 0.9595, 0.528], ["O", 0.6846, 0.1962, 0.2058], ["Sr", 0.5172, 0.5265, 0.0968], ["O", 0.5895, 0.844, 0.9004], ["O", 0.456, 0.8029, 0.5517], ["Sr", 0.26, 0.3995, 0.1589], ["O", 0.3587, 0.7759, 0.3492], ["Sr", 0.3661, 0.1749, 0.5514], ["O", 0.2193, 0.2078, 0.7118], ["O", 0.2193, 0.8573, 0.5512], ["O", 0.3298, 0.5079, 0.9947], ["Al", 0.1041, 0.8284, 0.9309], ["Sr", 0.0859, 0.4984, 0.9489], ["Al", 0.8538, 0.7752, 0.3034], ["O", 0.5197, 0.1252, 0.6611], ["O", 0.2254, 0.4487, 0.7663], ["O", 0.4418, 0.5501, 0.5785], ["Sr", 0.1139, 0.9911, 0.3927], ["O", 0.5686, 0.9999, 0.263], ["O", 0.1803, 0.9164, 0.1761], ["Sr", 0.8905, 0.1815, 0.2705]]}, "structure_after_r2scan": {"lattice_angstrom": [[11.56, 0.183, -0.512], [0.183, 11.998, -0.179], [-0.512, -0.179, 11.869]], "sites_fractional": [["Sr", 0.8754, 0.9275, 0.782], ["O", 0.9802, 0.8267, 0.2591], ["O", 0.3719, 0.9254, 0.8007], ["Sr", 0.1647, 0.7127, 0.2371], ["Al", 0.4148, 0.6299, 0.2785], ["Sr", 0.0733, 0.162, 0.0336], ["O", 0.7978, 0.7276, 0.8471], ["Al", 0.3315, 0.6604, 0.0096], ["Al", 0.5975, 0.2341, 0.1188], ["O", 0.8797, 0.2489, 0.9886], ["Al", 0.1392, 0.2976, 0.3693], ["O", 0.5702, 0.7158, 0.7236], ["Sr", 0.0358, 0.77, 0.5705], ["Al", 0.0142, 0.9125, 0.1437], ["Al", 0.3391, 0.8468, 0.4461], ["Al", 0.3993, 0.1836, 0.0281], ["Sr", 0.5779, 0.2084, 0.8444], ["Sr", 0.1784, 0.0193, 0.7844], ["Al", 0.0968, 0.5089, 0.6989], ["O", 0.6236, 0.4003, 0.7939], ["O", 0.289, 0.5573, 0.2926], ["O", 0.7874, 0.5158, 0.7547], ["O", 0.4532, 0.2801, 0.1438], ["Sr", 0.7217, 0.9958, 0.0565], ["O", 0.0088, 0.4147, 0.6213], ["O", 0.1857, 0.7111, 0.0049], ["Al", 0.2365, 0.303, 0.8383], ["O", 0.8053, 0.2589, 0.7415], ["O", 0.2974, 0.1086, 0.0952], ["O", 0.3886, 0.7144, 0.8907], ["O", 0.6616, 0.3389, 0.0501], ["O", 0.7825, 0.0869, 0.4163], ["O", 0.3752, 0.2518, 0.8988], ["O", 0.3199, 0.9962, 0.4435], ["Sr", 0.8694, 0.6723, 0.0567], ["O", 0.9824, 0.8343, 0.0153], ["Sr", 0.2488, 0.5145, 0.4785], ["O", 0.7523, 0.072, 0.8747], ["O", 0.7948, 0.8492, 0.426], ["Al", 0.712, 0.4976, 0.8774], ["O", 0.5436, 0.1265, 0.0234], ["Sr", 0.3904, 0.1264, 0.3031], ["O", 0.0093, 0.589, 0.7929], ["Sr", 0.0035, 0.2178, 0.6358], ["Al", 0.2644, 0.9641, 0.0824], ["Sr", 0.4306, 0.5154, 0.7979], ["O", 0.5301, 0.5338, 0.2887], ["Sr", 0.5382, 0.4176, 0.4427], ["O", 0.856, 0.6887, 0.6126], ["Al", 0.4356, 0.8562, 0.919], ["O", 0.3928, 0.894, 0.0539], ["O", 0.1058, 0.2973, 0.2164], ["Al", 0.8551, 0.1744, 0.859], ["O", 0.6203, 0.6022, 0.9268], ["O", 0.82, 0.4824, 0.987], ["Sr", 0.2918, 0.7533, 0.7034], ["O", 0.8749, 0.3791, 0.2002], ["O", 0.2877, 0.3072, 0.4118], ["O", 0.7418, 0.9764, 0.6193], ["O", 0.0492, 0.5413, 0.149], ["O", 0.087, 0.8305, 0.7833], ["O", 0.9422, 0.0397, 0.1499], ["Al", 0.8137, 0.3584, 0.0599], ["O", 0.1629, 0.316, 0.9616], ["O", 0.5634, 0.211, 0.3998], ["O", 0.1576, 0.6109, 0.6225], ["Sr", 0.5454, 0.9371, 0.6893], ["O", 0.7513, 0.7915, 0.1763], ["Al", 0.7671, 0.7161, 0.4867], ["Al", 0.5211, 0.6799, 0.5838], ["Al", 0.8682, 0.6359, 0.75], ["Sr", 0.5422, 0.8307, 0.2081], ["O", 0.1625, 0.9563, 0.9665], ["O", 0.0739, 0.1883, 0.43], ["Al", 0.6425, 0.7276, 0.8559], ["Sr", 0.6736, 0.1704, 0.5779], ["O", 0.9835, 0.1068, 0.8219], ["Al", 0.0168, 0.4279, 0.2262], ["O", 0.7204, 0.3776, 0.5525], ["Al", 0.7407, 0.3871, 0.6973], ["O", 0.0596, 0.4307, 0.375], ["O", 0.419, 0.6736, 0.1363], ["O", 0.8514, 0.6563, 0.3766], ["Al", 0.8273, 0.9736, 0.5055], ["Sr", 0.882, 0.4758, 0.4698], ["O", 0.6305, 0.6711, 0.4934], ["Al", 0.6508, 0.1138, 0.3286], ["O", 0.976, 0.9727, 0.5518], ["O", 0.7038, 0.1735, 0.2096], ["Sr", 0.5475, 0.5078, 0.0951], ["O", 0.5913, 0.8507, 0.9231], ["O", 0.4282, 0.8028, 0.5652], ["Sr", 0.2796, 0.3987, 0.1552], ["O", 0.3954, 0.7673, 0.3347], ["Sr", 0.3271, 0.171, 0.5723], ["O", 0.2004, 0.2079, 0.7234], ["O", 0.1955, 0.8018, 0.4562], ["O", 0.3387, 0.5139, 0.9954], ["Al", 0.1053, 0.8213, 0.933], ["Sr", 0.108, 0.5095, 0.956], ["Al", 0.8448, 0.7833, 0.2989], ["O", 0.5073, 0.1357, 0.6661], ["O", 0.219, 0.4396, 0.7766], ["O", 0.4376, 0.5583, 0.5856], ["Sr", 0.1069, 0.9831, 0.3937], ["O", 0.5603, 0.0121, 0.2728], ["O", 0.1693, 0.9262, 0.1865], ["Sr", 0.9032, 0.1865, 0.2782]]}, "run_times": ["r²SCAN and HSE06 on the channel's crystal in our DFT code (8 atoms): 40 s on 16 vCPUs (AMD EPYC).", "melt and quench of the insulator on the channel with PET-MAD, 10 runs (230 atoms): 912 to 2,206 s each on 16 vCPUs (AMD EPYC).", "r²SCAN relaxation of the stack in our DFT code, 10 runs (230 atoms): 194 to 868 s each on 16 vCPUs (AMD EPYC, Intel Xeon).", "melt, quench and vibrations of the glass with PET-MAD, on its energy's gradient, 6 runs (108 atoms): 2,146 to 4,028 s each on 4 vCPUs (AMD EPYC, Intel Xeon).", "r²SCAN relaxation of the glass in our DFT code, 6 runs (108 atoms): 80 to 471 s each on 16 vCPUs (AMD EPYC, Intel Xeon).", "levels of the glass in our DFT code, once with HSE06 and twice with dielectric-dependent PBE0, 6 runs (108 atoms): 180 to 767 s each on 16 vCPUs (AMD EPYC, Intel Xeon)."]}